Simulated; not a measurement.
{"formula": "Ag2Pd(NO2)4", "space_group": "P2_1/c", "property": "relaxed structure and formation energy", "method": {"name": "r²SCAN", "program": "dft", "known_error": "On oxides and halides in our tests, it missed measured formation enthalpies by 0.07 eV per atom and volumes by 1% on average. Its competing phases and elements may have used any of our builds. Put on one zero, their energies agreed within 0.13 meV per atom in nine of ten, but about one magnetic run in fifty ended in another state."}, "notes": ["The hull is built from a list of measured and predicted phases of these elements, in the same method. Most of those were relaxed by a learned potential and then loosely by DFT, which in a few left the potential's cell as it was.", "In our tests the cohesive energies of 22 transition metals missed by 0.4 eV per atom on average, and a compound carries its elements' errors in proportion.", "A label such as Ag1 counts that element's sites, in the structure's order.", "Our list of phases has no other structure of this formula, so none was compared.", "r²SCAN puts Cu's and Ag's filled d levels too high, so such a compound's gap is typically 0.8 to 1.5 eV too narrow, and can close."], "values": {"formation_energy_eV_per_atom": -0.23, "energy_above_hull_meV_per_atom": 71, "cohesive_energy_eV_per_atom": 3.68, "band_gap_eV": 2.17, "gap_is_direct": true, "least_direct_gap_eV": 2.17, "density_g_per_cm3": 4.24, "volume_Å3_per_atom": 13.2, "magnetic_order": "none", "dimensions_of_bonding": 3, "is_polar": false, "nearest_neighbours_Å": {"N–O": 1.22, "Pd–N": 2.03, "Ag–O": 2.34}, "neighbours": {"Ag1": "7 O at 2.34 to 2.82 Å", "Ag2": "8 O at 2.47 to 2.94 Å [1 more O at 3.07 Å]", "Pd": "4 N (1 at 2.03 and 3 at 2.05 Å) [PdN₄ square]", "N1, N2, N3 and N4": "2 O at 1.22 to 1.25 Å (118 to 120° apart) and 1 Pd at 2.03 to 2.05 Å", "O1, O4, O6 and O8": "1 N at 1.23 to 1.25 Å and 2 Ag at 2.41 to 2.72 Å", "O2": "1 N at 1.22 Å and 1 Ag at 2.50 Å (N–O–Ag 101°)", "O3": "1 N at 1.25 Å and 2 Ag at 2.34 and 2.69 Å", "O5 and O7": "1 N at 1.22 to 1.23 Å and 2 Ag at 2.64 to 2.94 Å"}, "shortest_distances_of_other_pairs_Å": {"Ag–N": 2.9, "Ag–Pd": 3.23, "Ag–Ag": 3.97}, "lowest_mixture_of_other_formulas": [{"formula": "AgNO3", "space_group": "Pbca", "share_of_atoms": 0.667, "formation_energy_eV_per_atom": -0.3, "structure_is_from": "the Materials Project"}, {"formula": "Pd(NO3)2", "space_group": "P2_1/c", "share_of_atoms": 0.12, "formation_energy_eV_per_atom": -0.309, "structure_is_from": "the Materials Project"}, {"formula": "N2", "space_group": "Pa-3", "share_of_atoms": 0.107, "formation_energy_eV_per_atom": -0.016, "structure_is_from": "the Materials Project"}, {"formula": "PdO", "space_group": "P4_2/mmc", "share_of_atoms": 0.107, "formation_energy_eV_per_atom": -0.586, "structure_is_from": "the Materials Project"}], "energy_above_that_mixture_meV_per_atom": 71}, "structure": {"cell": {"a": 7.581, "b": 14.818, "c": 8.542, "beta": 124.35}, "sites": [["Ag", "4e", 0.1437, 0.1593, 0.0726], ["Ag", "4e", 0.2767, 0.5814, 0.2688], ["Pd", "4e", 0.2956, 0.6304, 0.8388], ["N", "4e", 0.0682, 0.5351, 0.772], ["N", "4e", 0.1404, 0.7177, 0.908], ["N", "4e", 0.4453, 0.5454, 0.7597], ["N", "4e", 0.4678, 0.2211, 0.5811], ["O", "4e", 0.0351, 0.6869, 0.9649], ["O", "4e", 0.0914, 0.0182, 0.3916], ["O", "4e", 0.1016, 0.0326, 0.8902], ["O", "4e", 0.1397, 0.6993, 0.3864], ["O", "4e", 0.2945, 0.2127, 0.4297], ["O", "4e", 0.4552, 0.0367, 0.2944], ["O", "4e", 0.4677, 0.0749, 0.8151], ["O", "4e", 0.5045, 0.717, 0.3084]], "relaxed_in": "r²SCAN", "before_relaxation": {"source": "a calculated one from the Materials Project", "space_group": "P2_1/c", "cell": {"a": 7.72, "b": 15.043, "c": 8.566, "beta": 123.29}, "sites": [["Ag", "4e", 0.1532, 0.1603, 0.078], ["Ag", "4e", 0.2762, 0.5783, 0.2743], ["Pd", "4e", 0.2948, 0.6316, 0.8384], ["N", "4e", 0.0722, 0.5356, 0.773], ["N", "4e", 0.1366, 0.7181, 0.9069], ["N", "4e", 0.4467, 0.5477, 0.7584], ["N", "4e", 0.4735, 0.2229, 0.5837], ["O", "4e", 0.0316, 0.6862, 0.9634], ["O", "4e", 0.0964, 0.0193, 0.3911], ["O", "4e", 0.0968, 0.0349, 0.8863], ["O", "4e", 0.133, 0.699, 0.3842], ["O", "4e", 0.302, 0.2142, 0.4356], ["O", "4e", 0.4603, 0.034, 0.2947], ["O", "4e", 0.4693, 0.0783, 0.8193], ["O", "4e", 0.4977, 0.7152, 0.3054]]}}, "notes_on_the_results": {"notes": ["DFT reaches this structure both by itself and after a learned potential has taken the relaxation's first steps. No distortion of lower symmetry was looked for, except any that an order of spins or orbitals brings, so the crystal may be unstable against one.", "Through its 7 O, Ag1 shares an edge with 1 Ag, and corners with 5 Ag. Through its 8 O, Ag2 shares edges with 2 Ag, and corners with 3 Ag. That count leaves out Pd and N.", "The formation energy is relative to fcc Ag, fcc Pd (ferromagnetic in r²SCAN, unlike the real metal; the moments lower that metal by about 10 meV per Pd atom), N₂ molecules and O₂ molecules.", "The relaxed crystal is itself among the listed phases, one from the Materials Project, and the Materials Project or the COD lists a sample in its space group.", "No moments survive from a start with parallel spins.", "The band gap is direct, at a point near k = (0.44, 0, 0). Here k is in the reciprocal axes of the conventional cell."]}, "run_times": {"relaxation_and_ground_state": ["The learned potential PET-MAD, first guess at the structure, which DFT may not use (60 atoms): 25 s on 4 vCPUs (Intel Xeon).", "r²SCAN single point, 3 runs (60 atoms): from 24 s to 30 s (both of those: 12 k-points, spin-polarised) on 16 vCPUs (AMD EPYC), summing to 82 s.", "r²SCAN relaxation, 2 runs (60 atoms): 22 s (8 k-points, 9 steps) and 47 s (12 k-points, 12 steps) on 16 vCPUs (AMD EPYC).", "r²SCAN single point with band energies, 3 runs (60 atoms, 12 k-points): from 17 s (bands at 14 k-points) to 76 s (bands at 81 k-points) on 16 vCPUs (AMD EPYC), summing to 2.0 min.", "Together these used 74 vCPU-minutes."]}}